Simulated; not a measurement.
{"material": "amorphous Ba₀.₇Nb₀.₃O₁.₄₅ on 4H-SiC", "family": "amorphous insulators on GaN and silicon carbide", "design": {"channel": "4H-SiC", "host": "Ba", "guest": "Nb", "share": 0.3, "nitrogen": 0}, "what": "one cell of amorphous Ba₀.₇Nb₀.₃O₁.₄₅", "formula": "Ba28Nb12O58", "method": "Quenched from the melt with the learned potential PET-MAD, which also gave the vibrations, and relaxed with its cell in r²SCAN (our DFT code). The gap with vibrations is from one snapshot, so its difference from the gap at rest is noisy. A gap is at Γ. It passes over one filled level for every 20 anions, and up to as many empty ones that are spread over fewer than ten atoms. Our DFT code is version 0.2.0, and VASP is version 6.6.1, in our patched build r10. PET-MAD gives forces in two ways, as the gradient of its energy and by a quicker direct prediction, which needn't agree with it. This cell was quenched with the gradient, and the glasses in the method's own check against measurements with the direct forces. The optical permittivity is from r²SCAN in VASP.", "check_against_measurements": {"summary": "Barriers for holes were compared with 18 photoemission values from three groups, mostly of simple oxides on GaN. A change of insulator within one group's values was 0.63 eV off, against 1.03 eV for predicting no change, but among the metal oxides alone it was hardly better than predicting no change. Barriers for electrons failed the same check (1.6 eV off, no better than no change), and oxynitrides, the interface's own dipole and the other properties are unchecked.", "properties": {"barrier for holes": {"bar": "missed, with an error in a change of 0.63 eV, where 0.5 was allowed and predicting no change gives 1.03", "least_change_taken_as_resolved": "0.65 eV"}}, "failed": {"barrier for electrons": "an error in a change of 1.63 eV, against a bar of 0.50 and 1.60 for predicting no change"}}, "known_limit": "Against 12 measured cases on GaN and SiC, ten of this method's conduction edges were within about 0.8 eV, as often high as low. MgO's was about 3 eV too low, and that of an oxide of Al and Ti 1.5 eV too high. So a change in the barrier for electrons between insulators was no better than predicting none.", "caveats": ["By our own rule, a cell is partly crystallised if its cations' strongest Bragg peak is over half a perfect crystal's. Glassy ones have 0.15 to 0.4 of it, and some lie between.", "The hybrid's gaps of these glasses can miss those of real films by about 2 eV either way. Silica's is 9.9 eV against a measured 8.9 (Afanas'ev and Stesmans, 2000), and MgO's barriers on GaN are 2.3 eV for holes and 0.1 for electrons, against a measured 1.2 and 2.8 (Supardan and colleagues, 2019)."], "quench_ps": 13.8, "partly_crystallised": false, "density_g_cm3": 4.583, "optical_permittivity_zz": 3.149, "gap_ev": {"r2scan": 3.121, "hse06": 3.991, "dielectric_dependent_pbe0": 5.258, "dielectric_dependent_pbe0_with_vibrations": 5.237}, "cations": {"Ba": {"anions_around": 5.571, "median_bond_angstrom": 2.714}, "Nb": {"anions_around": 4.667, "median_bond_angstrom": 1.865}}, "largest_force_left_ev_angstrom": 0.049, "structure_from_learned_potential": {"lattice_angstrom": [[12.867, 0.0, 0.0], [0.0, 12.867, 0.0], [0.0, 0.0, 12.867]], "sites_fractional": [["O", 0.2846, 0.9746, 0.034], ["Ba", 0.1501, 0.3343, 0.4634], ["Ba", 0.981, 0.3166, 0.1896], ["Ba", 0.7207, 0.3255, 0.0468], ["O", 0.5554, 0.5162, 0.3541], ["O", 0.9603, 0.3739, 0.6015], ["Nb", 0.2261, 0.8095, 0.7911], ["Ba", 0.4781, 0.089, 0.0486], ["Ba", 0.9299, 0.7957, 0.7906], ["Nb", 0.651, 0.9305, 0.8789], ["O", 0.5274, 0.9058, 0.3872], ["O", 0.8735, 0.4723, 0.0621], ["Ba", 0.7694, 0.4555, 0.3381], ["Ba", 0.7477, 0.6415, 0.0279], ["O", 0.521, 0.0783, 0.568], ["O", 0.5082, 0.9248, 0.9053], ["O", 0.1476, 0.2028, 0.1423], ["O", 0.7204, 0.8989, 0.3038], ["Ba", 0.8871, 0.2428, 0.4942], ["O", 0.9671, 0.9693, 0.8713], ["Ba", 0.5697, 0.4804, 0.5589], ["Ba", 0.704, 0.9315, 0.5356], ["O", 0.9907, 0.4271, 0.3561], ["O", 0.4244, 0.5792, 0.1726], ["O", 0.703, 0.5923, 0.6337], ["Nb", 0.0319, 0.0576, 0.2781], ["O", 0.4925, 0.7289, 0.3234], ["O", 0.1223, 0.7494, 0.7114], ["O", 0.9828, 0.9602, 0.3692], ["Ba", 0.0861, 0.7128, 0.0858], ["O", 0.9264, 0.5824, 0.8613], ["O", 0.3575, 0.252, 0.1297], ["Ba", 0.7186, 0.1253, 0.263], ["O", 0.2012, 0.7909, 0.9319], ["O", 0.7112, 0.0413, 0.9466], ["O", 0.9926, 0.3488, 0.9096], ["Ba", 0.8921, 0.7834, 0.2901], ["O", 0.5258, 0.6401, 0.9418], ["O", 0.8807, 0.9078, 0.6384], ["O", 0.2324, 0.9504, 0.7558], ["Nb", 0.592, 0.846, 0.2646], ["Ba", 0.8885, 0.5422, 0.6482], ["O", 0.8844, 0.6111, 0.3742], ["Nb", 0.5518, 0.5941, 0.2335], ["O", 0.3585, 0.7621, 0.7654], ["Ba", 0.4035, 0.7811, 0.0104], ["O", 0.4155, 0.4096, 0.9362], ["O", 0.3547, 0.0536, 0.206], ["Ba", 0.2848, 0.6398, 0.3071], ["O", 0.543, 0.916, 0.1528], ["O", 0.0333, 0.1808, 0.3514], ["Nb", 0.5178, 0.5024, 0.8946], ["O", 0.731, 0.1292, 0.562], ["O", 0.9006, 0.7606, 0.0928], ["O", 0.0968, 0.5168, 0.0213], ["O", 0.6507, 0.4561, 0.9151], ["O", 0.7286, 0.8093, 0.9005], ["O", 0.5966, 0.208, 0.1394], ["Ba", 0.2197, 0.5862, 0.6025], ["O", 0.2349, 0.2269, 0.8578], ["O", 0.0032, 0.129, 0.6315], ["O", 0.5251, 0.2898, 0.6132], ["O", 0.0769, 0.6654, 0.2874], ["O", 0.3833, 0.6589, 0.4921], ["Ba", 0.5987, 0.6991, 0.7402], ["Ba", 0.373, 0.3205, 0.7407], ["Ba", 0.4991, 0.3277, 0.2575], ["Nb", 0.0285, 0.5686, 0.3903], ["O", 0.1786, 0.5186, 0.4118], ["Ba", 0.1482, 0.0573, 0.9096], ["Nb", 0.6054, 0.2038, 0.528], ["O", 0.0896, 0.9453, 0.1445], ["Ba", 0.0755, 0.2878, 0.7308], ["O", 0.5572, 0.1844, 0.3877], ["Ba", 0.4001, 0.0571, 0.4154], ["O", 0.2737, 0.813, 0.1865], ["Ba", 0.2343, 0.3535, 0.9996], ["Nb", 0.9718, 0.4824, 0.9569], ["O", 0.4926, 0.5128, 0.753], ["Ba", 0.0568, 0.9575, 0.5704], ["O", 0.3473, 0.8787, 0.5039], ["O", 0.6374, 0.5014, 0.1606], ["O", 0.1884, 0.0435, 0.2872], ["O", 0.7988, 0.2966, 0.2326], ["O", 0.69, 0.3257, 0.4814], ["O", 0.2976, 0.2445, 0.3416], ["Nb", 0.2358, 0.948, 0.1651], ["O", 0.034, 0.6156, 0.5275], ["O", 0.9242, 0.0887, 0.1859], ["O", 0.2282, 0.3913, 0.6385], ["Ba", 0.8836, 0.9503, 0.0417], ["Ba", 0.8514, 0.0744, 0.7403], ["Ba", 0.4381, 0.9541, 0.6962], ["O", 0.6449, 0.715, 0.199], ["Nb", 0.2692, 0.1801, 0.2174], ["O", 0.6523, 0.9495, 0.7374], ["O", 0.5423, 0.8029, 0.5799], ["Nb", 0.4501, 0.7853, 0.4715]]}, "structure_after_r2scan": {"lattice_angstrom": [[12.599, 0.052, -0.228], [0.052, 12.814, 0.051], [-0.228, 0.051, 13.218]], "sites_fractional": [["O", 0.2617, 0.9744, 0.0403], ["Ba", 0.1582, 0.3365, 0.4606], ["Ba", 0.9784, 0.3232, 0.2], ["Ba", 0.7098, 0.3307, 0.0619], ["O", 0.5465, 0.5123, 0.3446], ["O", 0.9616, 0.3832, 0.5982], ["Nb", 0.221, 0.792, 0.785], ["Ba", 0.4763, 0.0855, 0.0523], ["Ba", 0.9211, 0.7954, 0.81], ["Nb", 0.6406, 0.9288, 0.876], ["O", 0.5301, 0.9046, 0.3867], ["O", 0.8794, 0.4595, 0.0561], ["Ba", 0.7715, 0.4605, 0.3491], ["Ba", 0.7476, 0.6386, 0.027], ["O", 0.5078, 0.0828, 0.5707], ["O", 0.496, 0.9228, 0.9012], ["O", 0.146, 0.2197, 0.1412], ["O", 0.7233, 0.9038, 0.3], ["Ba", 0.8874, 0.2427, 0.5027], ["O", 0.9626, 0.9727, 0.8817], ["Ba", 0.5697, 0.4835, 0.5529], ["Ba", 0.7048, 0.9299, 0.5393], ["O", 0.9919, 0.4326, 0.3606], ["O", 0.4275, 0.6024, 0.1601], ["O", 0.7105, 0.5948, 0.6288], ["Nb", 0.0275, 0.0578, 0.2898], ["O", 0.5037, 0.7257, 0.3272], ["O", 0.1056, 0.7301, 0.7212], ["O", 0.9786, 0.9628, 0.381], ["Ba", 0.0929, 0.717, 0.0834], ["O", 0.9214, 0.5856, 0.8677], ["O", 0.3621, 0.2533, 0.1279], ["Ba", 0.7238, 0.1266, 0.2786], ["O", 0.2148, 0.7773, 0.9248], ["O", 0.703, 0.0394, 0.942], ["O", 0.0126, 0.3573, 0.8982], ["Ba", 0.8988, 0.7894, 0.2783], ["O", 0.5223, 0.6425, 0.9328], ["O", 0.8742, 0.9048, 0.6524], ["O", 0.2193, 0.9332, 0.7443], ["Nb", 0.5932, 0.8455, 0.2661], ["Ba", 0.9051, 0.558, 0.646], ["O", 0.8876, 0.6211, 0.3678], ["Nb", 0.5551, 0.5967, 0.2303], ["O", 0.3461, 0.7422, 0.737], ["Ba", 0.4052, 0.7787, 0.0233], ["O", 0.4178, 0.4106, 0.9288], ["O", 0.3522, 0.0549, 0.2047], ["Ba", 0.292, 0.6382, 0.3064], ["O", 0.5336, 0.9077, 0.1537], ["O", 0.0297, 0.1824, 0.3599], ["Nb", 0.519, 0.5046, 0.8879], ["O", 0.7286, 0.1282, 0.5685], ["O", 0.903, 0.763, 0.0828], ["O", 0.1016, 0.522, 0.0219], ["O", 0.6549, 0.4605, 0.9186], ["O", 0.7192, 0.8061, 0.8996], ["O", 0.5992, 0.1952, 0.1482], ["Ba", 0.2344, 0.5879, 0.5988], ["O", 0.2442, 0.2213, 0.8512], ["O", 0.9999, 0.1272, 0.6428], ["O", 0.5285, 0.2948, 0.6102], ["O", 0.0819, 0.6646, 0.2813], ["O", 0.3993, 0.6514, 0.4893], ["Ba", 0.602, 0.6958, 0.7357], ["Ba", 0.3835, 0.3148, 0.7399], ["Ba", 0.5062, 0.3203, 0.2677], ["Nb", 0.0343, 0.5748, 0.387], ["O", 0.187, 0.52, 0.4109], ["Ba", 0.1518, 0.0516, 0.8898], ["Nb", 0.6003, 0.2015, 0.5289], ["O", 0.0776, 0.9388, 0.1691], ["Ba", 0.0824, 0.2924, 0.7254], ["O", 0.5522, 0.173, 0.3919], ["Ba", 0.392, 0.0533, 0.4114], ["O", 0.2756, 0.817, 0.1938], ["Ba", 0.2349, 0.3498, 0.991], ["Nb", 0.9763, 0.4825, 0.9556], ["O", 0.4985, 0.5098, 0.7478], ["Ba", 0.0477, 0.9489, 0.5828], ["O", 0.3438, 0.8695, 0.492], ["O", 0.6409, 0.5035, 0.1609], ["O", 0.1868, 0.055, 0.2871], ["O", 0.7924, 0.3059, 0.2423], ["O", 0.6829, 0.3209, 0.4732], ["O", 0.3032, 0.2533, 0.3336], ["Nb", 0.229, 0.9511, 0.1719], ["O", 0.0457, 0.6271, 0.5179], ["O", 0.919, 0.0919, 0.1957], ["O", 0.2366, 0.3899, 0.6345], ["Ba", 0.8795, 0.9584, 0.047], ["Ba", 0.8442, 0.0756, 0.747], ["Ba", 0.4286, 0.9453, 0.6866], ["O", 0.6526, 0.7157, 0.2037], ["Nb", 0.2704, 0.1873, 0.2132], ["O", 0.6428, 0.9483, 0.7383], ["O", 0.545, 0.8052, 0.579], ["Nb", 0.4562, 0.7828, 0.4675]]}, "run_times": ["r²SCAN and HSE06 on the channel's crystal in our DFT code (8 atoms): 8 s on 16 vCPUs (Intel Xeon).", "melt and quench of the insulator on the channel with PET-MAD, 10 runs (263 atoms): 698 to 8,855 s each on 16 vCPUs (AMD EPYC, Intel Xeon).", "r²SCAN relaxation of the stack in our DFT code, 10 runs (359 atoms): 239 to 1,002 s each on 16 vCPUs (AMD EPYC, Intel Xeon).", "melt, quench and vibrations of the glass with PET-MAD, on its energy's gradient, 6 runs (98 atoms): 3,150 to 3,207 s each on 4 vCPUs (AMD EPYC).", "r²SCAN relaxation of the glass in our DFT code, 6 runs (98 atoms): 204 to 1,724 s each on 16 vCPUs (AMD EPYC, Intel Xeon).", "levels of the glass in our DFT code, once with HSE06 and twice with dielectric-dependent PBE0, 6 runs (98 atoms): 315 to 593 s each on 16 vCPUs (AMD EPYC)."]}